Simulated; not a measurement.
{"formula": "C4H10Cl2FeN2", "space_group": "C2/c", "property": "electric field gradients and quadrupole couplings", "method": {"name": "r²SCAN+rVV10", "program": "dft", "known_error": "In our tests on 74 crystals, none a known magnet or with a U, 83 quadrupole couplings lay typically 10% from the measured ones, but small ones can be far off, and in four salts with nearly degenerate d orbitals Fe's Mössbauer splittings were mostly 1.6 to 3 times too large."}, "notes": ["The gradients are for atoms at rest. Vzz is the tensor's principal value of largest size. A coupling is the size of eQVzz/h, for the isotope's tabulated quadrupole moment Q (Stone, IAEA, INDC(NDS)-0833, 2021). A site's number counts its element's sites in the structure's order.", "The gradients are those of the magnetic state, whose order, uneven filling of the orbitals or slight distortion can give a site a gradient or an asymmetry that the structure's symmetry forbids. Where it makes a site's atoms differ, the largest is given. An NQR line leaves out the hyperfine field of that order, which would split it.", "Our tests had no ²H, and no ¹⁴N in a molecule. Where water or a CH₃, NH₃ or NH₄ group turns, a measured coupling is an average, and can be far smaller.", "The remaining notes are on the crystal's structure and ground state.", "Without a U, the gap in r²SCAN+rVV10 of a compound with moments on an open d shell can be several times too narrow.", "r²SCAN+rVV10 can choose the wrong magnetic order, or give one to a crystal that really has none."], "caution": "The crystal's structure or ground state is in some doubt; see the notes after the results.", "structure": {"cell": {"a": 9.336, "b": 12.829, "c": 6.363, "beta": 91.49}, "sites": [["N", "8f", 0.1484, 0.1703, 0.4277], ["H", "8f", -0.0072, 0.2768, 0.5236], ["H", "8f", 0.1078, 0.3226, 0.326], ["H", "8f", 0.145, 0.1307, 0.5675], ["H", "8f", 0.168, 0.41, 0.6646], ["H", "8f", 0.1969, 0.2874, 0.7862], ["Fe", "4e", 0, 0.072, 0.25], ["C", "8f", 0.1035, 0.2783, 0.4724], ["C", "8f", 0.2008, 0.3296, 0.6375], ["Cl", "8f", 0.1475, 0.0721, 0.9266]], "relaxed_in": "r²SCAN+rVV10", "starting_structure": "a measured one from the Crystallography Open Database"}, "values": {"sites": {"N": {"Vzz_1e21_V_per_m2": -7.14, "asymmetry": 0.27, "isotope": "14N", "quadrupole_coupling_size_MHz": 3.53, "highest_NQR_line_MHz": 2.89}, "H1": {"Vzz_1e21_V_per_m2": 2.72, "asymmetry": 0.04, "isotope": "2H", "quadrupole_coupling_size_MHz": 0.188, "highest_NQR_line_MHz": 0.143}, "H2": {"Vzz_1e21_V_per_m2": 2.67, "asymmetry": 0.04, "isotope": "2H", "quadrupole_coupling_size_MHz": 0.185, "highest_NQR_line_MHz": 0.141}, "H3": {"Vzz_1e21_V_per_m2": 3.13, "asymmetry": 0.09, "isotope": "2H", "quadrupole_coupling_size_MHz": 0.216, "highest_NQR_line_MHz": 0.167}, "H4": {"Vzz_1e21_V_per_m2": 2.71, "asymmetry": 0.05, "isotope": "2H", "quadrupole_coupling_size_MHz": 0.187, "highest_NQR_line_MHz": 0.143}, "H5": {"Vzz_1e21_V_per_m2": 2.68, "asymmetry": 0.07, "isotope": "2H", "quadrupole_coupling_size_MHz": 0.185, "highest_NQR_line_MHz": 0.142}, "Fe": {"Vzz_1e21_V_per_m2": 15.6, "asymmetry": 0.14}, "C1": {"Vzz_1e21_V_per_m2": 2.53, "asymmetry": 0.24}, "C2": {"Vzz_1e21_V_per_m2": 2.65, "asymmetry": 0.35}, "Cl": {"Vzz_1e21_V_per_m2": -5.81, "asymmetry": 0.43, "Vzz_axis": "at 57° to the line to its nearest atom, an H", "isotope": "35Cl", "quadrupole_coupling_size_MHz": 11.5, "highest_NQR_line_MHz": 5.92}}}, "ground_state": {"method": "r²SCAN+rVV10", "program": "dft", "energy_above_hull_meV_per_atom": 138, "magnetic_order": "ferromagnetic", "kind_of_order_is_decided_in_this_method": false}, "notes_on_the_results": {"notes": ["By Löwdin's projections, Cl's p orbital along the axis of Vzz holds 1.94 electrons, and the two across it 1.86 each on average. These counts move charge from anions to cations, so they compare only between sites with like neighbours, and to about 0.03 electron. In our tests an imbalance of under 0.2 electron followed the gradient poorly.", "The remaining notes are on the crystal's structure and ground state.", "The magnetic order is undecided, since an order that lay near or below parallel spins in rougher runs has no final run on this structure."]}, "run_times": {"this_property": ["r²SCAN+rVV10 single point with electric field gradients (76 atoms, 60 k-points, spin-polarised): 2.9 min on 16 vCPUs (AMD EPYC).", "r²SCAN+rVV10 single point (76 atoms, 60 k-points, spin-polarised): 4.2 min on 16 vCPUs (AMD EPYC).", "Together these used 1.9 vCPU-hours."]}}